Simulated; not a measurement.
{"formula": "YPt2", "space_group": "Fd-3m", "property": "surface energy and work function", "of": {"face": "(1 1 0)", "terminations": ["Pt, with YPt at 1.35 Å beneath it as cut", "YPt, with Pt at 1.35 Å beneath it as cut"]}, "method": {"name": "r²SCAN on a slab", "program": "dft", "known_error": "In our r²SCAN tests, work functions were 0.2 eV too low on average and up to 0.7 (37 faces of 16 crystals), and five elements' mean surface energies within 21% of measurement; compounds' are untested."}, "notes": ["The surface stress is rough: in our test on one face of a metal, it went from 0.8 to 1.9 N/m with the mesh and the thickness.", "The cut breaks 33.9 Y–Pt (3.17 Å), 14.5 Pt–Pt (2.70 Å) and 4.8 Y–Y (3.31 Å) bonds per nm², for the two new faces together.", "The slab's two sides differ, so its energy and stress are their means, and any pair of numbers is in the order of the terminations.", "The slab is bare and stoichiometric. A learned potential (PET-OMat) chose its cut and starting positions, from which r²SCAN relaxed it, with its middle held. A reconstruction may have been missed, and no other thickness was tried.", "The values leave out spin–orbit coupling.", "The remaining notes are on the crystal's structure and ground state.", "A real form can lie above another if it is made at high pressure or temperature. DFT can also misrank two forms, as r²SCAN puts rutile above anatase, and hcp Co above bcc."], "structure": {"origin_choice": 2, "cell": {"a": 7.647}, "sites": [["Y", "8a", 0.125, 0.125, 0.125], ["Pt", "16d", 0.5, 0.5, 0.5]], "relaxed_in": "r²SCAN", "starting_structure": "a measured one from the Crystallography Open Database", "slab": {"atoms": 30, "thickness_A": 13.5, "surface_cell": {"a": 5.41, "b": 7.65, "gamma": 90.0}}}, "values": {"mean_surface_energy_J_per_m2": 1.6, "work_function_eV": [4.34, 3.27], "mean_tensile_surface_stress_averaged_over_directions_N_per_m": 0.2, "outer_atoms_move_out_from_slab_middle_A": [{"Pt": -0.17}, {"Y": -0.15, "Pt": -0.44}]}, "ground_state": {"method": "r²SCAN", "program": "dft", "energy_above_hull_meV_per_atom": 45, "magnetic_order": "none"}, "notes_on_the_results": {"notes": ["Another cut of this face gives 1.52 J/m².", "The remaining notes are on the crystal's structure and ground state.", "The crystal lies 45 meV per atom above another structure of this formula, one from our own calculations in space group Cmcm."]}, "run_times": {"this_property": ["The learned potential PET-OMat, first guess at the structure, which DFT may not use (6 atoms): 11 s on 4 vCPUs (AMD EPYC).", "The learned potential PET-OMat, screening and relaxations of candidate slabs, 3 runs (at most 112 atoms): from 39 s (1 face) to 3.3 min (7 faces) on 16 vCPUs, summing to 5.0 min.", "r²SCAN relaxation in a fixed cell, 6 runs (cell with vacuum): from 28 s (24 atoms, 49 k-points, 5 steps) to 3.8 min (48 atoms, 28 k-points, 9 steps) on 16 vCPUs (AMD EPYC), summing to 9.1 min.", "r²SCAN single point, 8 runs: from 29 s (24 atoms, 100 k-points, cell with vacuum) to 3.0 min (48 atoms, 60 k-points, cell with vacuum) on 16 vCPUs (AMD EPYC), summing to 9.9 min.", "r²SCAN single point, 2 runs (6 atoms): 38 s (1,500 k-points) and 45 s (1,920 k-points) on 4 vCPUs (AMD EPYC).", "Together these used 6.5 vCPU-hours.", "These runs were for 6 cuts of its faces together."]}}